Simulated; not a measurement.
{"formula": "Fe8Al4C", "space_group": "Pmm2", "property": "altermagnetism and spin splitting", "method": {"name": "r²SCAN", "program": "dft", "known_error": "Its classing of a given order agreed with a second analysis for all 137 antiferromagnets in our tests, so it is as sure as the calculated order and structure."}, "notes": ["The remaining notes are on the crystal's structure and ground state.", "r²SCAN puts the magnetic metals Cr, Fe and Co too low in energy beside many of their compounds, so one that has been made can seem unstable, most of all where that element is among its competing phases.", "r²SCAN can give a metal moments that are too large, or that the real one lacks, and can choose the wrong order."], "structure": {"cell": {"a": 3.831, "b": 3.873, "c": 10.517}, "sites": [["Fe", "1a", 0, 0, 0], ["Fe", "1a", 0, 0, 0.3092], ["Fe", "1b", 0, 0.5, 0.1536], ["Fe", "1b", 0, 0.5, 0.8043], ["Fe", "1c", 0.5, 0, 0.4705], ["Fe", "1c", 0.5, 0, 0.8005], ["Fe", "1d", 0.5, 0.5, 0.3148], ["Fe", "1d", 0.5, 0.5, 0.6368], ["Al", "1a", 0, 0, 0.6308], ["Al", "1b", 0, 0.5, 0.4634], ["Al", "1c", 0.5, 0, 0.1585], ["Al", "1d", 0.5, 0.5, 0.9775], ["C", "1a", 0, 0, 0.8237]], "relaxed_in": "r²SCAN", "starting_structure": "a calculated one from the Alexandria database"}, "values": {"is_altermagnet": false, "largest_spin_moment_within_a_sphere_μB": 2.78}, "ground_state": {"method": "r²SCAN", "program": "dft", "energy_above_hull_meV_per_atom": 127, "magnetic_order": "antiferromagnetic"}, "notes_on_the_results": {"notes": ["In the calculated order, spins are parallel out to 2.72 Å, and opposed in all of the Fe1–Fe4 pairs at 2.83 Å and in all of the Fe1–Fe6 pairs at 2.84 Å. An element's sites are numbered as they come in the structure. The real crystal's pattern can be another.", "It isn't an altermagnet, since a translation takes one spin's atoms to the other's, which makes the two spins' bands the same at every k-point. None of the orders that were searched is one."]}}